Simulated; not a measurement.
{"formula": "La2CuZrO6", "space_group": "P2_1/m", "property": "Bader charges", "method": {"name": "r²SCAN+U (U = 3 eV on Cu), with Bader's analysis of the density", "program": "our DFT code", "known_error": "In our tests on over 100 crystals, our DFT code's and VASP's mean charges of an element differed by 0.01 e in the median, and by about 0.3 e at most, in perchlorates, where our DFT code's match a calculation with all the electrons."}, "notes": ["Sites are numbered by element in the order of the structure's list, and are given only where an element's atoms differ by 0.05 e or more.", "A Bader charge is not an oxidation state: in a salt it's usually smaller, and in an alloy it also counts how the atoms share the space.", "Our own script averages the atoms' charges, and gives any maximum of the density on a bond between two like atoms of a non-metal or metalloid to those atoms.", "The remaining notes are on the crystal's structure and ground state.", "In our tests on ten oxides and oxychlorides of divalent Cu, the gap in r²SCAN with a U missed measured ones by 0.4 eV on average, and was from 1.0 too narrow to 0.4 too wide.", "r²SCAN+U can choose the wrong magnetic order, or give one to a crystal that really has none."], "values": {"mean_charges_e": {"La": 2.15, "Cu": 1.15, "Zr": 2.64, "O": -1.35}, "charges_of_unlike_sites_e": {"O1": -1.39, "O2": -1.39, "O3": -1.28, "O4": -1.29, "O5": -1.37, "O6": -1.39, "O7": -1.29, "O8": -1.37}, "mean_basin_volumes_Å3": {"La": 17.9, "Cu": 9.1, "Zr": 9.9, "O": 13.0}}, "structure": {"cell": {"a": 7.847, "b": 7.853, "c": 8.632, "beta": 91.67}, "sites": [["La", "2e", 0.2087, 0.25, 0.2394], ["La", "2e", 0.229, 0.25, 0.8049], ["La", "2e", 0.719, 0.25, 0.2292], ["La", "2e", 0.7163, 0.25, 0.7916], ["Cu", "2a", 0, 0, 0], ["Cu", "2b", 0.5, 0, 0], ["Zr", "2c", 0, 0, 0.5], ["Zr", "2d", 0.5, 0, 0.5], ["O", "2e", 0.0826, 0.25, 0.5395], ["O", "2e", 0.4706, 0.25, 0.4133], ["O", "2e", 0.5298, 0.25, 0.0136], ["O", "2e", 0.9692, 0.25, 0.9657], ["O", "4f", 0.0523, 0.5565, 0.7314], ["O", "4f", 0.2486, 0.5533, 0.4289], ["O", "4f", 0.2508, 0.0328, 0.0428], ["O", "4f", 0.4381, 0.0539, 0.7274]], "relaxed_in": "r²SCAN+U (U = 3 eV on Cu)", "starting_structure": "a calculated one from the Materials Project"}, "ground_state": {"method": "r²SCAN+U", "program": "our DFT code", "energy_above_hull_meV_per_atom": 24, "magnetic_order": "antiferromagnetic"}, "run_times": {"this_property": ["Our DFT code, r²SCAN+U single point with Bader charges (40 atoms, 90 k-points, spin-polarised): 2.4 min on 16 vCPUs (AMD EPYC)."]}}